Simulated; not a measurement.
{"formula": "La2ZnPtO6", "space_group": "P2_1/c", "property": "point defect", "of": {"defect": "La on Pt's site"}, "method": {"name": "HSE06 supercell at one k-point, with the atoms held where r²SCAN left them after a search in PBEsol, and corrected for its size", "program": "VASP 6.6.1, with our DFT code for the band gap and the permittivities, and pydefect 0.10.1 for the correction", "known_error": "This sort of defect wasn't checked systematically, but donors' levels deeper than 0.1 eV were 0.3 eV from measured ones on average, and anion vacancies' 0.5 eV."}, "notes": ["Charges from +1 to −1 were calculated, in a supercell of 80 atoms whose images lie 11.2 Å apart. There, at one mean-value k-point, away from Γ, VASP relaxed ten defect structures with PBEsol, and then, with r²SCAN, the best at each charge that the defect held. A relaxation stops, often at its first step in the second functional, once it is predicted to gain under 4 meV more in the first or 8 meV in the second, and that gain is counted. One that runs out of steps may have up to 50 meV left. The size correction (after Kumagai and Oba) uses a static permittivity of 20 to 21 by axis.", "Where La has a partly filled d or f shell, its levels are less sure, since its structures and spins come from semilocal functionals, and a hybrid too can misplace such a shell.", "Only the nearest neighbours are listed, so longer bonds may be left out.", "In such a compound of Pt, HSE06's gap may be too wide as well as too narrow, and the levels' depths err with it.", "The remaining notes are on the crystal's structure and ground state.", "The gap of an oxide of Zn, Cd, In or tetravalent Sn in r²SCAN is often half the real one."], "values": {"host_band_gap_eV": 3.35, "stable_charges": [0, -1], "further_charges_may_be_stable": true, "transition_levels": [{"charges": "0/-1", "above_valence_band_eV": 0.37, "below_conduction_band_eV": 2.97}]}, "structure": {"cell": {"a": 5.591, "b": 5.7, "c": 9.703, "beta": 125.19}, "sites": [["La", "4e", 0.2607, 0.0494, 0.7495], ["Zn", "2a", 0, 0, 0], ["Pt", "2d", 0.5, 0, 0.5], ["O", "4e", 0.1648, 0.0213, 0.2525], ["O", "4e", 0.2553, 0.7037, 0.0464], ["O", "4e", 0.3462, 0.2106, 0.0475]], "relaxed_in": "r²SCAN", "starting_structure": "a calculated one from the Open Quantum Materials Database"}, "ground_state": {"method": "r²SCAN", "program": "our DFT code", "energy_above_hull_meV_per_atom": 0, "magnetic_order": "none"}, "notes_on_the_results": {"notes": ["VASP then ran HSE06 on two of the defect's structures and on the perfect cell, with the atoms held. Those are the states that were stable in r²SCAN or might become so, with any other spin that lay lowest in PBEsol but that neither of the two could hold, and the hybrid hasn't tested any other charge. The valence-band top is the perfect cell's highest level, moved by r²SCAN's step from its k-point to the true top, and the gap of 3.3 eV is HSE06's by our DFT code. These values leave out spin–orbit coupling, which narrows the ground state's gap by 0.10 eV.", "As the Fermi level rises through the gap, the defect's charge goes from 0 to −1. (0/−1) lies 0.37 eV above the valence-band top and 2.97 eV below the conduction-band bottom. No positive state was found to be stable in the gap (but no starting structure put a second hole into the first one's distortion).", "Counting from the valence-band top, the study from r²SCAN's energies, in the same gap, has (0/−1) at 0.54 eV. That study's energy at a charge of 0 isn't plain r²SCAN's, whose self-interaction tends to spread a carrier. The trapped hole's energy is taken from its orbital, as calculated in the same structure without that carrier.", "At a charge of −1, it has 6 O at 2.29 Å, where Pt had 6 O at 2.03 Å. At a charge of 0, with one unpaired electron and 56% of the atoms' spin on one Pt and one O, it has 6 O at 2.29 Å, where Pt had 6 O at 2.03 Å.", "With self-interaction taken out, the study in r²SCAN traps a hole 0.54 eV from the valence-band top, at a charge of 0. Methods can differ by half an eV or more on such a carrier, even on one structure."]}, "run_times": {"this_property": ["Our DFT code, r²SCAN single point (20 atoms, 36 k-points): 14 s on 4 vCPUs (AMD EPYC).", "Our DFT code, HSE06 single point (20 atoms, 32 k-points): 90 s on 16 vCPUs (AMD EPYC).", "Our DFT code, r²SCAN single point with band energies (20 atoms, 72 k-points, bands at 4 k-points): 20 s on 4 vCPUs (AMD EPYC).", "Our DFT code, r²SCAN DFPT Γ-point phonons, permittivity and Born charges with their ground state (20 atoms, 75 k-points, further k-points of its own for the field's response): 84 s on 16 vCPUs (AMD EPYC).", "pydefect, finite-size charge corrections, 17 runs: 2 to 3 s each on 4 vCPUs, summing to 46 s.", "Its runs, timed or not, include those on the perfect crystal, and the semilocal search for the defect's structures."]}}